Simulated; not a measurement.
{"formula": "LaPt2GaSi", "space_group": "P4/nmm", "property": "Bader charges", "method": {"name": "r²SCAN, with Bader's analysis of the density", "program": "our DFT code", "known_error": "In our tests on over 100 crystals, our DFT code's and VASP's mean charges of an element differed by 0.01 e in the median, and by about 0.3 e at most, in perchlorates, where our DFT code's match a calculation with all the electrons."}, "notes": ["Sites are numbered by element in the order of the structure's list, and are given only where an element's atoms differ by 0.05 e or more.", "A Bader charge is not an oxidation state: in a salt it's usually smaller, and in an alloy it also counts how the atoms share the space.", "Our own script averages the atoms' charges, and gives any maximum of the density on a bond between two like atoms of a non-metal or metalloid to those atoms.", "Electrons between the atoms, as in an electride, count as an atom's unless the density has a maximum there.", "The values leave out spin–orbit coupling."], "structure": {"origin_choice": 2, "cell": {"a": 4.305, "c": 10.169}, "sites": [["La", "2c", 0.25, 0.25, 0.252], ["Pt", "2a", 0.75, 0.25, 0], ["Pt", "2c", 0.25, 0.25, 0.641], ["Ga", "2b", 0.75, 0.25, 0.5], ["Si", "2c", 0.25, 0.25, 0.876]], "relaxed_in": "r²SCAN", "starting_structure": "a calculated one from the Open Quantum Materials Database"}, "values": {"mean_charges_e": {"La": 1.66, "Pt": -1.43, "Ga": 0.36, "Si": 0.84}, "charges_of_unlike_sites_e": {"Pt1": -1.22, "Pt2": -1.64}, "mean_basin_volumes_Å3": {"La": 20.3, "Pt": 23.6, "Ga": 14.5, "Si": 12.2}}, "ground_state": {"method": "r²SCAN", "program": "our DFT code", "energy_above_hull_meV_per_atom": 0, "magnetic_order": "none"}, "run_times": {"this_property": ["Our DFT code, r²SCAN single point with Bader charges (10 atoms, 486 k-points): 41 s on 4 vCPUs (AMD EPYC)."]}}